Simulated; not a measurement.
{"formula": "C10H15N3O5", "space_group": "P2_1", "property": "effective masses", "method": {"name": "r²SCAN+rVV10 without spin–orbit coupling or phonons, as the bare bands' conductivity masses, averaged over each edge's carriers at 300 K", "program": "The DFT code and BoltzTraP2 26.3.1"}, "notes": ["A carrier's mass is the harmonic mean over directions.", "The distance to the next band is the least at one k-point, among the states within 0.1 eV of the edge.", "A density-of-states mass gives the effective density of states at 300 K, and can lie under the conductivity mass where a band isn't parabolic.", "Values are capped at 50 mₑ. A heavier mass is only rough, and the interpolation's noise can make it far too light.", "Coordinates of k are in the reciprocal axes of the conventional cell.", "The remaining notes are on the crystal's structure and ground state.", "In a crystal of molecules, the gap in r²SCAN+rVV10 was typically 35 to 45% narrower than by G₀W₀ in our tests."], "values": {"electron_mass_mₑ": 13, "electron_masses_by_direction_mₑ": {"normal to the bc plane": 4.8, "along c": "over 50", "along b": "over 50"}, "electron_density_of_states_mass_mₑ": 9.9, "effective_density_of_conduction_states_at_300_K_per_cm3": 7.8e+20, "conduction_bottom_at": "Γ", "distance_to_the_next_conduction_band_eV": 0.0, "hole_mass_mₑ": 7.5, "hole_masses_by_direction_mₑ": {"at 19° from the normal to the bc plane": 4.4, "along b": 11, "at 19° from c": 12}, "hole_density_of_states_mass_mₑ": 5.9, "effective_density_of_valence_states_at_300_K_per_cm3": 3.6e+20, "valence_top_at": "zone-boundary point k = (0.5, 0, −0.5)", "distance_to_the_next_valence_band_eV": 0.0}, "structure": {"cell": {"a": 4.875, "b": 12.905, "c": 8.74, "beta": 92.28}, "sites": [["C", "2a", 0.0159, 0.0026, 0.1361], ["C", "2a", 0.1017, 0.6754, 0.7968], ["C", "2a", 0.1559, 0.078, 0.5062], ["C", "2a", 0.1921, 0.9628, 0.5383], ["C", "2a", 0.185, 0.5, 0.976], ["C", "2a", 0.2521, 0.4016, 0.0582], ["C", "2a", 0.2757, 0.0915, 0.3494], ["C", "2a", 0.339, 0.5929, 1.0001], ["C", "2a", 0.454, 0.9373, 0.4553], ["C", "2a", 0.4606, 0.8275, 0.3938], ["H", "2a", 0.1524, 0.9379, 0.1585], ["H", "2a", 0.0555, 0.6051, 0.4907], ["H", "2a", 0.0228, 0.9176, 0.4856], ["H", "2a", 0.0757, 0.3492, 0.0471], ["H", "2a", 0.1721, 0.8696, 0.7144], ["H", "2a", 0.2781, 0.1226, 0.5905], ["H", "2a", 0.2659, 0.8108, 0.3308], ["H", "2a", 0.2977, 0.414, 0.1804], ["H", "2a", 0.3786, 0.1657, 0.3355], ["H", "2a", 0.3747, 0.168, 0.8652], ["H", "2a", 0.3667, 0.3352, 0.8009], ["H", "2a", 0.3682, 0.4517, 0.4667], ["H", "2a", 0.3998, 0.0362, 0.8274], ["H", "2a", 0.4479, 0.7937, 0.9587], ["H", "2a", 0.474, 0.7751, 0.4921], ["O", "2a", 0.0628, 0.7487, 0.7058], ["O", "2a", 0.2131, 0.9437, 0.6973], ["O", "2a", 0.3123, 0.3084, 0.6988], ["O", "2a", 0.4627, 0.0102, 0.33], ["O", "2a", 0.4869, 0.358, 0.9877], ["N", "2a", 0.0614, 0.0876, 0.2234], ["N", "2a", 0.2921, 0.6772, 0.9126], ["N", "2a", 0.467, 0.0993, 0.8883]], "relaxed_in": "r²SCAN+rVV10", "starting_structure": "a measured one from the Crystallography Open Database"}, "ground_state": {"method": "r²SCAN+rVV10", "program": "dft", "energy_above_hull_meV_per_atom": 196, "magnetic_order": "none"}, "notes_on_the_results": {"notes": ["Electrons, whose edge lies at Γ: 4.80 mₑ normal to the bc plane, 54 along c and 79 along b, with a harmonic mean of 12.5. Their density-of-states mass, with all bands and valleys, is 9.85 mₑ. At the edge's own wavevector, the next band lies 0.03 eV higher. Among the states within 0.1 eV of the edge, that vertical distance falls to zero.", "The remaining notes are on the crystal's structure and ground state.", "Its volume ends 5% smaller than in the measured structure from which it began. The calculation leaves out thermal and zero-point expansion."], "on_the_method": {"known_error": "We have no test on crystals of molecules or on bands as narrow as its electrons' and holes', whose masses depend strongly on the functional, and whose real carriers often hop as small polarons."}}, "run_times": {"this_property": ["r²SCAN+rVV10 single point with band energies, 4 runs (66 atoms, 24 k-points): from 26 s (bands at 38 k-points) to 1.8 min (bands at 320 k-points) on 16 vCPUs (AMD EPYC), summing to 4.6 min.", "BoltzTraP2, band interpolation and Boltzmann transport (66 atoms, 5 bands, 135 irreducible k-points): 3 s on 4 vCPUs (AMD EPYC).", "Together these used 74 vCPU-minutes."]}}